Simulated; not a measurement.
{"title": "The residual resistivity of Al4Ca (space group I4/mmm) with a long-range order of 0.75", "composition, at.%": {"Ca": 20.0, "Al": 80.0}, "the perfect crystal": "Al4Ca (space group I4/mmm), I4/mmm (139)", "series": ["The residual resistivity of Al4Ca (space group I4/mmm) as it loses its order", "The residual resistivity of aluminides with a long-range order of about 0.75"], "method": "The Kubo–Greenwood formula, summed by our own script on the levels and velocities of plane-wave PAW DFT in VASP 6.6.1, in r²SCAN, PBEsol and LDA, all on structures that PBEsol relaxed at 400 eV on 2×2×2 k-points. Each method has one self-consistent run on each cell, on 8 other inequivalent k-points, at 400 eV, with a Gaussian smearing of 0.1 eV and the PBE PAW datasets Al and Ca_sv. The runs have no spin, and no moments were tried. A periodic cell conducts perfectly by itself, so each one's conductivity, as a mean over directions, was summed with an added scattering rate η of 0.1 to 0.5 eV (a Lorentzian's half width), and fitted to 1/(ρ + aη) + cη. The result is the cells' mean ρ, and the extrapolation is our own. The atoms are at rest, so it leaves out phonons, as well as grain boundaries, surfaces, spin–orbit coupling and localisation beyond the cell.", "structures found by": "Three supercells of different shapes each had 40 Ca and 160 Al sites. In each, 8 random atoms of each element swapped places. The long-range order is 1 less the shares of each element's sites that hold the other, so that 0 is random. Each cell was shaken and relaxed on the learned potential PET-MAD, and PBEsol then relaxed its atoms and its cell. The disorder is frozen in, and wasn't annealed. We didn't calculate whether the crystal would hold so much, or would hold it in this form, so a real film may instead have other defects, clusters or a second phase.", "our tests": "We compared about 680 of our results with about 3 defects for each 100 sites, in PBEsol, with the dilute limit by another method and program, which they needn't match exactly. In hosts with ample carriers, about 530 defects with no spin gave a median of 0.99 times that limit, with four fifths between 0.78 and 1.22 times, and all between 0.3 and 2.5. Another 70 weak scatterers, whose limit is under 5 µΩ·cm, gave 0.8 to 2.3 times, and 34 that were run with spin 0.2 to 1.9. In semimetals and other hosts with few carriers, 46 gave 0.1 to 3.3 times. That leaves out the cases that we call unresolved and ten whose guests lay in another place, and no larger amount was compared. The functionals share these errors, so their spread is no bound on them.", "lab check": "This method narrowly passed its lab check on crystals. r²SCAN (or PBEsol, for three with moments) was off by a factor of 1.32 on average, where our limit for passing is 1.35, against the measured residual resistivities of 21 crystals with 2 to 26% of vacancies or solutes. It gave 0.6 to 1.3 times the measured value, but 3.5 times for one nitride whose perfect crystal is unstable. It put in the right order all ten pairs that differ only in amount, and whose measured values differ by over 20%. None had interstitials or exchanged atoms, and none was of NiAl, TiN, Ru, Mo, Rh or Ir.", "doubts": ["Some of these results are doubtful; see the notes after them."], "results": {"r²SCAN": {"the residual resistivity, in µΩ·cm": 116, "the same from each cell alone, µΩ·cm": [126, 110, 113], "the same from η of 0.2 to 0.6 eV, µΩ·cm": 119, "the same for the perfect crystal, which should give zero, µΩ·cm": 4.0, "states at the Fermi level, per eV and atom": 0.34, "the perfect crystal's states there": 0.3, "energy over the perfect crystal, eV per atom": 0.098}, "PBEsol": {"the residual resistivity, in µΩ·cm": 100, "the same from each cell alone, µΩ·cm": [106, 98.0, 97.2], "the same from η of 0.2 to 0.6 eV, µΩ·cm": 102, "the same for the perfect crystal, which should give zero, µΩ·cm": 4.3, "states at the Fermi level, per eV and atom": 0.38, "the perfect crystal's states there": 0.36, "energy over the perfect crystal, eV per atom": 0.077}, "LDA": {"the residual resistivity, in µΩ·cm": 101, "the same from each cell alone, µΩ·cm": [106, 97.7, 97.9], "the same from η of 0.2 to 0.6 eV, µΩ·cm": 103, "the same for the perfect crystal, which should give zero, µΩ·cm": 4.3, "states at the Fermi level, per eV and atom": 0.39, "the perfect crystal's states there": 0.35, "energy over the perfect crystal, eV per atom": 0.078}}, "the methods' range, as % of their mean": 15, "each element's rough share of the states at the Fermi level within the atoms' spheres, in r²SCAN, %": {"Ca": 30, "Al": 70}, "the relaxed cells, in PBEsol": {"density, g/cm³": 2.35, "the perfect crystal's density, g/cm³": 2.37, "swelling over the perfect crystal with as many sites, % by volume (unsure by 0.5 points or more)": 0.9, "the largest principal strain of any cell against the perfect crystal, at equal volumes, % (unsure by up to 2 points)": 3.6, "rms move of the atoms from their sites, Å": 0.7, "shortest and typical distance from an atom of the first element to the nearest of the second, Å": {"Ca–Ca": [3.14, 3.73], "Ca–Al": [2.84, 3.14], "Al–Al": [2.51, 2.62]}}, "the first cell": {"vectors, Å": [[-0.091, 8.749, -10.878], [-0.007, -13.127, -10.882], [-17.512, 0.067, -0.09]], "atoms, Å": [["Al", -15.36, -4.24, -13.38], ["Al", -15.38, -6.69, -12.06], ["Al", -14.86, -4.42, -10.63], ["Al", -13.2, -6.56, -13.6], ["Al", -13.13, -6.82, -8.08], ["Al", -12.9, -0.27, -17.5], ["Al", -12.95, -0.11, -14.99], ["Al", -10.82, -9.03, -8.28], ["Al", -10.98, -4.41, -13.57], ["Al", -11.08, -6.63, -12.11], ["Al", -10.96, -6.76, -9.6], ["Al", -8.91, -6.51, -13.57], ["Al", -8.73, -6.68, -8.22], ["Al", -8.82, -0.1, -17.59], ["Al", -8.78, -0.11, -15.07], ["Al", -6.59, -9.01, -8.26], ["Al", -6.6, -4.34, -13.57], ["Al", -6.68, -6.71, -12.18], ["Al", -6.47, -6.76, -9.63], ["Al", -4.53, -6.51, -13.68], ["Al", -5.49, -9.07, -11.04], ["Al", -4.14, -6.39, -8.35], ["Al", -4.43, 0.15, -17.77], ["Al", -4.53, 0.09, -15.22], ["Al", -1.9, -8.43, -8.0], ["Al", -2.4, -4.9, -12.97], ["Al", -3.97, -6.62, -11.09], ["Al", -2.92, -9.02, -10.45], ["Al", -0.15, -6.3, -13.11], ["Al", -17.09, -7.18, -7.34], ["Al", -17.56, 0.37, -15.7], ["Al", -15.35, -6.92, -9.49], ["Al", -15.38, -1.92, -11.58], ["Al", -16.64, -2.77, -9.36], ["Al", -13.3, -2.18, -13.34], ["Al", -14.92, 1.21, -16.6], ["Al", -15.16, 5.85, -13.03], ["Al", -15.31, 3.22, -12.74], ["Al", -15.46, 2.09, -10.25], ["Al", -12.88, 2.1, -13.54], ["Al", -12.22, -4.48, -10.8], ["Al", -13.73, -2.63, -8.58], ["Al", -13.55, -4.71, -6.45], ["Al", -13.51, -4.38, -3.87], ["Al", -11.34, -4.66, -8.08], ["Al", -10.84, -0.1, -13.44], ["Al", -11.04, -2.29, -11.93], ["Al", -11.14, -2.3, -9.35], ["Al", -8.88, -2.25, -13.5], ["Al", -11.1, 4.23, -13.7], ["Al", -10.76, 2.12, -12.02], ["Al", -10.97, 2.2, -9.47], ["Al", -8.72, 2.09, -13.63], ["Al", -8.81, -1.98, -7.99], ["Al", -8.98, -4.42, -6.81], ["Al", -8.84, -4.46, -4.24], ["Al", -6.74, -4.49, -8.21], ["Al", -6.62, 0.03, -13.6], ["Al", -6.72, -2.11, -12.03], ["Al", -6.62, -2.12, -9.47], ["Al", -4.58, -1.97, -13.59], ["Al", -6.73, 4.21, -13.53], ["Al", -6.67, 2.1, -11.98], ["Al", -6.73, 2.17, -9.46], ["Al", -4.59, 2.15, -13.62], ["Al", -5.85, -4.41, -10.88], ["Al", -4.37, -2.12, -8.08], ["Al", -4.79, -4.3, -6.51], ["Al", -4.35, -4.21, -3.95], ["Al", -2.66, -4.26, -7.95], ["Al", -2.3, 0.07, -13.74], ["Al", -2.35, -2.14, -12.19], ["Al", -3.36, -4.04, -10.59], ["Al", -0.07, -1.67, -13.61], ["Al", -2.0, 4.34, -13.7], ["Al", -2.49, 2.16, -12.06], ["Al", -2.33, 2.2, -9.51], ["Al", -0.36, 2.06, -13.45], ["Al", -0.12, -3.64, -11.71], ["Al", -1.81, -2.27, -9.46], ["Al", -0.34, -3.81, -7.0], ["Al", -15.64, -4.84, -7.95], ["Al", -15.3, -0.11, -3.09], ["Al", -16.61, 7.83, -11.68], ["Al", -15.06, 6.19, -10.36], ["Al", -12.72, -2.04, -2.99], ["Al", -13.47, 2.26, -8.37], ["Al", -13.34, -0.12, -7.2], ["Al", -13.1, 0.02, -4.6], ["Al", -10.82, 0.02, -8.05], ["Al", -10.75, 6.41, -12.24], ["Al", -10.94, 6.58, -9.71], ["Al", -8.24, -2.4, -2.49], ["Al", -8.84, 2.19, -7.94], ["Al", -8.9, 0.18, -6.12], ["Al", -8.12, -2.18, -5.31], ["Al", -6.84, 0.06, -7.87], ["Al", -5.55, -2.04, -5.14], ["Al", -7.23, -0.14, -3.64], ["Al", -6.5, 6.6, -10.04], ["Al", -4.64, 0.38, -3.91], ["Al", -4.5, 2.24, -8.08], ["Al", -4.6, 0.04, -6.51], ["Al", -3.36, 2.13, -5.49], ["Al", -2.5, -0.02, -8.1], ["Al", -2.13, 0.21, -2.89], ["Al", -2.04, 6.72, -12.23], ["Al", -2.4, 6.4, -9.66], ["Al", -17.44, -2.17, -3.17], ["Al", -0.19, -1.15, -7.38], ["Al", -17.53, 0.07, -4.81], ["Al", -15.44, -0.34, -8.87], ["Al", -15.16, -9.01, -13.44], ["Al", -15.08, -11.33, -12.0], ["Al", -15.04, -9.16, -8.1], ["Al", -13.01, 2.1, -2.89], ["Al", -13.33, 6.68, -8.41], ["Al", -13.31, 4.52, -6.88], ["Al", -13.22, -8.67, -15.18], ["Al", -10.94, 4.49, -8.14], ["Al", -13.04, -2.28, -19.16], ["Al", -13.52, -4.37, -17.66], ["Al", -13.19, -4.31, -15.04], ["Al", -11.1, -4.43, -19.0], ["Al", -11.04, -8.76, -13.69], ["Al", -10.77, -11.06, -12.37], ["Al", -10.84, -11.14, -9.83], ["Al", -8.48, 2.17, -2.8], ["Al", -8.65, 6.59, -8.33], ["Al", -8.72, 4.52, -6.69], ["Al", -8.75, -8.7, -15.02], ["Al", -6.51, 4.56, -8.19], ["Al", -8.76, -2.28, -19.14], ["Al", -8.8, -4.44, -17.61], ["Al", -8.76, -4.39, -15.07], ["Al", -6.6, -4.51, -19.09], ["Al", -6.46, -9.04, -13.59], ["Al", -6.23, -11.67, -12.47], ["Al", -6.54, -11.16, -9.84], ["Al", -3.92, -10.62, -13.14], ["Al", -4.56, -6.46, -19.02], ["Al", -4.26, 4.5, -6.64], ["Al", -4.15, -8.76, -14.94], ["Al", -1.96, 4.38, -7.97], ["Al", -4.44, -2.15, -19.07], ["Al", -4.5, -4.32, -17.44], ["Al", -4.27, -4.23, -14.88], ["Al", -2.24, -4.64, -18.75], ["Al", -0.9, 2.49, -4.93], ["Al", -2.29, -8.07, -12.94], ["Al", -1.72, -11.07, -11.8], ["Al", -1.75, -2.23, -19.89], ["Al", -17.22, 2.02, -2.67], ["Al", -17.31, 4.55, -6.39], ["Al", -17.54, -8.53, -14.55], ["Al", -15.45, 4.21, -8.49], ["Al", -1.12, -4.44, -21.2], ["Al", -17.49, -1.29, -18.15], ["Al", -0.08, -4.03, -17.29], ["Al", -0.24, -4.12, -14.67], ["Ca", -15.48, -6.36, -15.88], ["Ca", -13.08, -8.96, -10.88], ["Ca", -11.02, -6.52, -16.37], ["Ca", -8.78, -8.82, -10.96], ["Ca", -6.55, -6.56, -16.21], ["Ca", -2.12, -6.46, -16.03], ["Ca", -17.11, -9.09, -10.83], ["Ca", -0.9, -5.94, -9.86], ["Ca", -15.28, -2.15, -16.07], ["Ca", -15.38, 0.41, -13.45], ["Ca", -10.89, -2.33, -16.3], ["Ca", -10.97, 2.09, -16.34], ["Ca", -8.92, -4.49, -10.81], ["Ca", -6.61, -2.2, -16.34], ["Ca", -6.76, 2.14, -16.4], ["Ca", -2.44, -2.04, -16.24], ["Ca", -2.42, -6.37, -5.5], ["Ca", -16.47, -5.12, -4.75], ["Ca", -15.29, -2.05, -5.71], ["Ca", -12.87, 0.03, -10.76], ["Ca", -11.35, -2.4, -5.96], ["Ca", -10.29, -0.21, -3.45], ["Ca", -8.83, -0.08, -10.74], ["Ca", -5.09, -1.88, -2.01], ["Ca", -4.52, -0.05, -10.76], ["Ca", -2.41, -2.1, -5.26], ["Ca", -0.39, 0.0, -10.82], ["Ca", -17.47, 1.86, -7.81], ["Ca", -15.16, 2.27, -5.33], ["Ca", -12.83, 4.23, -10.95], ["Ca", -12.85, -0.22, -0.31], ["Ca", -11.15, 2.47, -5.7], ["Ca", -8.74, 4.32, -10.78], ["Ca", -8.74, 8.67, -10.99], ["Ca", -6.61, 2.45, -5.54], ["Ca", -4.5, 4.17, -10.76], ["Ca", -4.16, -4.12, -21.41], ["Ca", -0.21, 4.25, -10.94], ["Ca", -17.2, -6.35, -19.24], ["Ca", -15.8, -3.41, -19.94]]}, "notes_on_the_results": {"doubts": ["In the relaxation up to 22% of a cell's atoms on sites moved by over 0.6 Å, so the lattice has partly rebuilt itself, and the name says only how it began.", "A cell changed its shape by 4%, which a film's surroundings might not allow."]}, "run_times": ["relaxations with the learned potential PET-MAD, and not DFT, 4 runs (200 atoms): 40 to 1,121 s each on 4 vCPUs (AMD EPYC).", "PBEsol relaxation, in VASP, 4 runs (200 atoms): 1,465 to 2,473 s each on 32 vCPUs (AMD EPYC).", "r²SCAN single point with optical matrix elements, in VASP, 6 runs (200 atoms): 1,131 to 4,120 s each on 32 vCPUs (AMD EPYC, Intel Xeon).", "PBEsol single point with optical matrix elements, in VASP, 6 runs (200 atoms): 689 to 1,888 s each on 32 vCPUs (AMD EPYC).", "LDA single point with optical matrix elements, in VASP, 6 runs (200 atoms): 900 to 1,823 s each on 32 vCPUs (AMD EPYC)."]}